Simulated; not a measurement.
{"step": "SiCl3CH3* → CH3* + SiCl3*", "face": "tetragonal WSi₂(112)", "about": "Part of a network of reactions for the thermal atomic layer deposition of WSi2 on itself. The slab was cut from the crystal at rev-vdW-DF2's lattice (a = 3.226, c = 7.858 Å), and is 8.4 Å thick, with its lowest 57% of atoms held and Si outermost. In rev-vdW-DF2 it had the lowest surface energy of 19 endings of 9 low-index faces that aren't polar, each in its smallest cell, at chemical potentials midway between those of the film's equilibria with its two neighbouring solids. In rev-vdW-DF2's tests of this slab with Cl, CO and an adatom, a finer k-mesh than the energies' moved an energy of adsorption by up to 0.005 eV (0.3%), a wider cell (where the site was the same) by 0.04 eV (2.4%), and more held layers by 0.09 eV (5.5%), where the percentages are of those energies' mean size. Its outer atoms shift off their symmetric places, in patterns that lie within 0.02 eV a cell of one another. The film is taken to be this form of the crystal, though it may grow in another, or be amorphous.", "method": "Plane-wave PAW DFT in our DFT code. rev-vdW-DF2 made the structures and vibrations, from starts that learned potentials proposed, and r²SCAN+rVV10, optB88-vdW and RPBE are single points on those structures. optB88-vdW is close kin to rev-vdW-DF2, so their agreement shows little, and RPBE has no dispersion, so it binds large fragments too weakly. A star marks what is adsorbed. Each fragment is alone in its cell on a clean face, where a film that grows is crowded and rough. Energies are electronic, with no zero-point energy unless they say so. The slab is W24Si60, with its lowest 48 atoms held, in a cell of 1.24 nm² by 27.5 Å, with a dipole correction. Its k-mesh is 2×2 shifted for structures and 3×3 for energies, which are extrapolated from a Gaussian smearing of 0.2 eV. Each energy had a search for lower electronic states. rev-vdW-DF2's also tested for a magnet, and the other methods have spin only where it found one. Wavenumbers are with the slab held still, so by the reduced mass the stretch of a bond to one of its atoms is too low, by up to about half where that atom is much the lighter. Reactants and products are each at their lowest found, and apart, from runs that aren't among those timed here. For a metal complex that any cycle doses, a whole silane, H2, O2, O3 and N2O, that is only among the forms in which it lands from the gas. Free molecules and solids were relaxed in rev-vdW-DF2 too, in cells and meshes of their own, and each method has one cutoff for them and the slab. Atoms count as bonded within 1.22 times the sum of their covalent radii plus 0.1 Å, and hollows of different stacking aren't told apart.", "search": "The learned potential PET-MAD began 36 scans and 80 guesses with the bonds half made, and refined the lowest. Another learned potential climbed from 32 copies of the lowest tops. DFT tried 2 of the lowest paths, and a lower one may exist. Moves between sites and conformers are taken to be faster than the step. One calculator jumped between all these structures, which is the likely cause of any warning on its trajectory's energy.", "known_errors": ["Against 15 barriers of small molecules on Ru, Rh, Ir and NiAl, derived from measurements (three are those of functionals that match molecular beams, one of them RPBE), the mean absolute error was 0.41 eV (46% of the mean size) in rev-vdW-DF2, 0.50 (55%) in r²SCAN+rVV10, 0.35 (39%) in optB88-vdW and 0.16 (18%) in RPBE. On average rev-vdW-DF2 put the 7 from the gas 0.56 eV (77%) too low, the 5 splittings on the surface 0.29 eV (31%) too low and the 3 recombinations 0.28 eV (22%) too high. In rev-vdW-DF2, 29 differences between them of over 0.2 eV (0.87 on average) were 58% off, and 86% had the right sign. So rev-vdW-DF2 missed our pass mark (0.2 eV and 25%, with differences under 50% off and 85% right in sign). RPBE met it. Trends between faces are barely tested. No measured case had a halogen, a precursor or a large ligand, or was on Mo or a silicide.", "A random 162 steps were searched again on PET-MAD alone, about three times as hard and from another seed. In rev-vdW-DF2 its top was over 0.1 eV lower (about 14% of a typical barrier) in 24, and that much higher in 11. Only 10 of the lower ones were converged saddles that lead to the products, and those were at most 0.5 eV lower.", "As a test of the program alone, VASP made r²SCAN+rVV10 single points on the same structures for 1099 steps of smaller fragments without spin. Its barriers differed from our DFT code's by a mean 0.004 eV (0.6% of their mean size), and by at most 0.03."], "outcome": "On the lowest proposed path DFT couldn't converge this step's saddle, so the barrier is only an estimate, which may be too high or too low. The top is no stationary point: DFT relaxed it with its reacting coordinates held where PET-MAD's path was highest, and with springs on any other bond within the adsorbate that was about to part. Its distances from the slab were held too, as a first relaxation slid away from that point or was otherwise unsound. ", "reaction_energy_eV": {"rev-vdW-DF2": -1.17, "r²SCAN+rVV10": -1.3, "optB88-vdW": -1.16, "RPBE": -1.08, "range": "0.22 eV, 19% of their mean size (0.14 eV without RPBE)", "signs": "agree"}, "in_rev-vdW-DF2": {"apart": {"SiCl3CH3*": "no bond to the slab", "CH3*": "C to 1 Si", "SiCl3*": "Si to 1 Si"}, "at_the_top": {"bonds_to_the_slab_Å": "none, and the nearest contact is 2.37 Å", "own_bonds_Å": {"C1–H2": 1.09, "C1–H3": 1.09, "C1–H4": 1.09, "Si5–Cl6": 2.06, "Si5–Cl7": 2.06, "Si5–Cl8": 2.04}, "bader_charge_e": -0.08, "bader_charges_e": {"C1": -0.31, "H2": 0.06, "H3": 0.05, "H4": 0.05, "Si5": 2.25, "Cl6": -0.73, "Cl7": -0.73, "Cl8": -0.73}, "work_function_eV": {"clean": 4.63, "with_it": 4.67}, "largest_move_of_a_slab_atom_Å": 0.11, "wavenumbers_cm-1": "293i 20 25 28 51 63 73 150 153 188 213 235 257 428 548 565 746 832 842 1311 1357 2977 3137 3164"}}, "notes": ["SiCl3CH3* is taken as it lands from the gas, with no full bond from its Si to the slab. A form with one may be much lower, and may be the one in which it lands on another face.", "In RPBE the reactant lies above the free molecule at this structure, so that method's rates here mean little."], "run_times": ["a search for a fragment's poses with the learned potential PET-MAD (92 atoms): 699 s on 16 vCPUs (AMD EPYC).", "a search for a step's saddles with the learned potential PET-MAD (92 atoms): 3,562 s on 16 vCPUs (AMD EPYC).", "rev-vdW-DF2 search for a saddle and its ends in our DFT code, with the learned potential PET-MAD choosing the steps, 2 runs (92 atoms): 509 to 6,927 s each on 16 vCPUs (AMD EPYC).", "rev-vdW-DF2 relaxation of a slab in our DFT code (84 atoms): 26 s on 16 vCPUs (AMD EPYC).", "rev-vdW-DF2 single point on a slab in our DFT code, with a search for lower electronic states, 3 runs (84 to 92 atoms): 15 to 321 s each on 16 vCPUs (AMD EPYC).", "r²SCAN+rVV10 single point on a slab in our DFT code, with a search for lower electronic states, 2 runs (84 to 92 atoms): 90 to 160 s each on 16 vCPUs (AMD EPYC).", "optB88-vdW single point on a slab in our DFT code, with a search for lower electronic states, 2 runs (84 to 92 atoms): 30 to 69 s each on 16 vCPUs (AMD EPYC).", "RPBE single point on a slab in our DFT code, with a search for lower electronic states, 2 runs (84 to 92 atoms): 39 to 64 s each on 16 vCPUs (AMD EPYC, Intel Xeon).", "searches for saddles and their ends with a learned potential, and not DFT (92 atoms): 29 s on one shared H100.", "rev-vdW-DF2 relaxation of a held top in our DFT code, with the learned potential PET-MAD choosing the steps (92 atoms): 102 s on 16 vCPUs (AMD EPYC).", "rev-vdW-DF2 force constants of an adsorbate by finite differences in our DFT code, 2 runs (92 atoms): 396 to 456 s each on 16 vCPUs (AMD EPYC)."]}